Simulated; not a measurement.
{"formula": "Sc3Pd2Al9", "space_group": "Immm", "property": "orbital make-up of the electronic states", "method": {"name": "r²SCAN, with Löwdin's projections of the states", "program": "our DFT code", "known_error": "In our tests on 61 crystals, our DFT code and VASP agreed within 0.05 eV on a centre and 1 point on a share nine times in ten, but another choice of orbitals often changes a share by 10 to 60% of itself, and typically moves a centre by 0.1 eV, or by 0.3 for an early metal's d and 0.7 for a metal's p."}, "notes": ["Our DFT code projects the states on free atoms' orbitals, made orthogonal by Löwdin's method, and our own script averages over energy, so counts and shares are approximate.", "A shell's centre is the mean energy of the middle 80% of its filled states, over all its element's atoms, and its marks are the means around their 10% and 90% points. Its count includes its share of the bonds, so a formally empty shell has one too.", "Energies are from the Fermi level, and states are counted down to −12 eV, or −17 for Sc 3d and Al 3p. A shell may have gaps between its marks, so its centre is a mean and needn't be a level. Weight in a distant band can pull a mark far out, and the centre too.", "Densities of states are of both spins, and are converged to about 5%, except beside narrow peaks and in dips. Those at the Fermi level are averaged over about 0.1 eV, so beside a steep edge they take in its tail.", "The rest of the states lies in shells that aren't named, such as most elements' outer s, or in no orbital, as between the atoms. Most metals' empty p shells aren't projected on, so their neighbours' counts and shares take in part of that weight.", "The d shell of Sc is wide enough to take in part of the neighbours' states, so its weight in the filled states and at the Fermi level can be too high."], "values": {"filled_shells": {"Sc 3d": {"electrons_per_atom": 1.9, "centre_eV": -1.96, "lower_mark_eV": -5.5, "upper_mark_eV": -0.3}, "Pd 4d": {"electrons_per_atom": 9.3, "centre_eV": -4.36, "lower_mark_eV": -5.7, "upper_mark_eV": -2.6}, "Al 3p": {"electrons_per_atom": 2.3, "centre_eV": -3.63, "lower_mark_eV": -7.5, "upper_mark_eV": -1.1}}, "states_at_the_fermi_level_per_eV_per_atom": 0.41, "mean_states_per_eV_per_atom_in_ranges_from_the_fermi_level": {"−1.5 to 0 eV": 0.36, "−0.3 to 0 eV": 0.26, "0 to 0.3 eV": 0.44, "0 to 1.5 eV": 0.46}, "shares_at_the_fermi_level_percent": {"Sc 3d": 48, "Al 3p": 27, "Pd 4d": 9, "the rest": 16}, "states_at_the_fermi_level_per_eV_per_atom_of_its_element": {"Sc 3d": 0.92, "Pd 4d": 0.25, "Al 3p": 0.17}}, "structure": {"cell": {"a": 4.185, "b": 9.652, "c": 11.908}, "sites": [["Sc", "2a", 0, 0, 0], ["Sc", "4i", 0, 0, 0.2909], ["Pd", "4h", 0, 0.1772, 0.5], ["Al", "2d", 0.5, 0, 0.5], ["Al", "8l", 0, 0.2869, 0.1388], ["Al", "8l", 0, 0.3685, 0.3548]], "relaxed_in": "r²SCAN", "starting_structure": "a calculated one from the Alexandria database"}, "ground_state": {"method": "r²SCAN", "program": "our DFT code", "energy_above_hull_meV_per_atom": 58, "magnetic_order": "none"}, "notes_on_the_results": {"notes": ["Within 1.5 eV of the Fermi level the density of states, per eV and atom and averaged over about 0.1 eV, is highest (0.57) at −1.45 eV. Within 1.5 eV of the Fermi level it is lowest (0.21) at −0.25 eV."]}, "run_times": {"this_property": ["Our DFT code, r²SCAN single point with density of states (14 atoms, 9×9×9 k-mesh, 17×17×17 k-mesh for the density of states): 72 s on 16 vCPUs (AMD EPYC)."]}}